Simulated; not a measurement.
{"material": "amorphous SiO₂/largely crystalline HfO₂ with an oxide layer of 50% Lu and 50% Sc", "family": "dipole layers between amorphous silica and largely crystalline hafnia", "design": {"dopant": "Sc", "codopant": "Lu", "share": 50}, "added_cations_1e14_per_cm2": {"Lu": 3.63, "Sc": 3.63}, "method": "Learned potentials made this structure. NEP89 quenched the two films, and PET-MAD relaxed them, and then, with every mass set to 25 u, melted the middle of the stack at 5000 K, held it at 3200 K for 4.5 ps, cooled it to 1400 K in 9 ps and then to 100 K, and relaxed it. r²SCAN at 500 eV (PAW, Γ point, dipole correction) then relaxed it for up to 12 steps, towards 0.12 eV/Å. Atoms tagged 0 stayed where the potentials put them, and those tagged 2 moved as one body. The undoped stacks' and crystalline oxides' values were calculated beforehand in the DFT code, with the same PAW files. A threshold shift is the vacuum step of a blank, which is the same stack with a layer of HfO₂, less this stack's.", "check_against_measurements": "This method missed its check: for six elements, differences between mean shifts were 0.32 V off, where 0.25 was allowed and predicting no change gives 0.44. That supports a large change's direction, and not its size. The other quantities are unchecked. No measured shift was compared for Lu. Measured with Sc alone, in other stacks: −0.05 V for a whole film of its oxide, with fixed charge taken out (Adachi et al., ECS Transactions 11(4), 157, 2007).", "limits": "There is no silicon channel, gate metal or fixed charge, and the layer was put at the interface by hand. The potentials have no explicit long-range electrostatics. PET-MAD's energies favour large dipoles more than r²SCAN's do, so it probably exaggerates differences between layers. The slab's free faces can set its gap. The melt's height is fixed by an assumed volume for each oxide, which the added thickness mostly repeats.", "note": "This is one small glass. Its step scatters from glass to glass by 0.6 to 1.2 V, depending on the layer, so only the mean of many is a prediction. A state's shares are as the DFT code divides it among the atoms, and another division would give other shares.", "zero_of_the_shifts": "The blank only adds HfO₂ to HfO₂, which should shift nothing, yet its vacuum step lies 0.26 ± 0.05 V from that of the stack with no layer, for an unknown cause. So the zero of these shifts is unsure by about that much, and those from the blank were mostly more negative than the measured ones. This layer's mean shift is negative from the blank and positive from the stack with no layer, so the calculation doesn't show which way it moves a threshold.", "threshold_shift_of_all_cells_V": {"mean": -0.151, "standard_error": 0.079, "cells": 128, "mean_from_the_stack_with_no_layer": 0.113}, "r2SCAN": {"vacuum_step_hafnia_less_silica_eV": -0.122, "slab_gap_eV": 3.696, "highest_filled_state_shares": {"O": 0.95, "Si": 0.0, "Hf": 0.05, "Sc": 0.0, "Lu": 0.0}, "lowest_empty_state_shares": {"O": 0.37, "Si": 0.09, "Hf": 0.03, "Sc": 0.5, "Lu": 0.01}, "threshold_shift_V": -1.522, "largest_force_left_eV_per_angstrom": 0.373, "dopants": {"Lu": {"effective_coordination_number": 5.28, "oxygen_bond_angstrom": 2.211, "share_of_its_oxygens_on_Si": 0.47, "share_of_its_oxygens_on_Hf": 0.63}, "Sc": {"effective_coordination_number": 3.95, "oxygen_bond_angstrom": 2.022, "share_of_its_oxygens_on_Si": 0.47, "share_of_its_oxygens_on_Hf": 0.6}}, "Si_O_Si_bridges": 39, "oxygens_on_one_Si": 18, "O_O_bonds": 0}, "structure_from_the_learned_potentials": {"cell_angstrom": [10.5, 10.5, 29.0], "elements": "O O O O O O Si Si Si O O O Si O Si Si Si Si O O O O O Si O O O Si O O Si O O O Si O O O Si O O Si O O O O O Si Si O Si O O O O O Si O O Si O Si O Si Si Si O O Si O O O O Hf Hf O Hf Hf O O Hf O O O Hf O O O O O O O Hf O Hf O O O O O Hf Hf O O O Hf Hf Hf O Hf O Hf O O O Hf O Hf O O O O O Hf O O O O O Hf O O Hf O Hf O O O Hf O O Hf Hf O O O Sc O O O O O Sc O Lu Sc Sc O Lu Lu O O Lu O", "tags": "11001100000011010001100001110101101101101100000100001011100001010101011112222112122221212122212121222122211211112112121221211112221211111111221211111111111111111111", "positions_angstrom": [[9.725, 7.854, 11.985], [3.463, 4.969, 10.526], [2.245, 6.961, 6.084], [9.739, 0.756, 5.297], [10.035, 1.606, 10.646], [7.1, 0.856, 10.431], [4.377, 3.445, 6.865], [8.325, 4.834, 6.645], [2.793, 5.748, 7.012], [3.972, 4.904, 6.233], [1.731, 2.239, 8.935], [9.006, 8.667, 5.625], [4.942, 1.454, 16.033], [4.391, 8.65, 12.939], [6.05, 4.673, 8.873], [5.33, 9.859, 12.424], [5.438, 9.182, 6.701], [8.047, 7.608, 6.422], [8.058, 1.578, 7.068], [2.261, 1.586, 11.347], [3.583, 7.501, 10.794], [2.16, 9.079, 7.834], [0.265, 2.458, 6.874], [9.608, 6.411, 8.656], [4.755, 3.789, 8.425], [6.942, 3.698, 9.834], [0.483, 5.644, 12.448], [0.386, 9.017, 11.63], [3.973, 8.956, 6.026], [8.338, 5.712, 12.625], [6.451, 1.424, 6.945], [7.427, 2.731, 12.245], [3.994, 2.437, 15.071], [10.213, 9.863, 7.504], [9.594, 6.23, 11.801], [1.134, 3.734, 10.85], [1.187, 9.284, 5.427], [5.582, 6.062, 9.521], [4.121, 8.98, 16.211], [9.506, 5.06, 7.758], [9.461, 5.997, 10.2], [1.028, 4.112, 12.45], [5.422, 9.258, 8.344], [1.712, 4.614, 7.484], [3.032, 2.526, 6.751], [6.487, 8.022, 6.295], [5.645, 2.652, 6.233], [3.964, 6.308, 9.818], [9.346, 2.083, 6.208], [3.34, 6.514, 8.324], [2.411, 8.58, 6.298], [6.914, 4.845, 7.492], [6.848, 9.637, 12.899], [8.411, 7.38, 8.031], [0.528, 9.349, 10.033], [10.45, 3.209, 13.221], [0.98, 2.135, 10.459], [0.404, 7.352, 8.427], [8.251, 6.157, 5.708], [1.647, 2.975, 7.506], [6.047, 0.08, 6.142], [3.197, 7.72, 12.385], [5.942, 1.275, 8.478], [6.649, 2.412, 10.836], [10.173, 9.781, 5.883], [5.92, 10.464, 9.494], [8.738, 3.546, 5.724], [5.111, 9.91, 10.759], [0.667, 8.96, 8.448], [6.471, 1.973, 15.961], [1.787, 8.58, 12.276], [4.605, 0.687, 12.985], [3.108, 6.452, 13.333], [1.962, 4.448, 22.171], [8.959, 4.441, 22.177], [0.21, 0.306, 21.879], [0.215, 7.031, 23.272], [7.07, 5.569, 19.558], [2.187, 9.728, 19.94], [7.213, 5.556, 21.892], [7.192, 8.782, 19.547], [7.213, 0.307, 21.886], [5.464, 5.887, 23.703], [0.194, 3.028, 21.688], [3.711, 1.778, 23.272], [0.252, 8.125, 18.557], [1.96, 0.638, 23.689], [0.756, 1.615, 19.338], [5.458, 3.076, 23.656], [9.784, 6.102, 17.556], [1.97, 8.331, 23.635], [3.729, 8.28, 21.684], [0.206, 1.779, 23.271], [10.198, 8.54, 15.233], [3.72, 7.033, 23.271], [6.85, 4.984, 17.675], [8.966, 8.328, 23.649], [5.587, 4.327, 19.991], [1.966, 5.891, 23.695], [1.953, 3.078, 23.638], [5.465, 9.693, 22.167], [9.936, 3.036, 18.941], [8.962, 0.633, 23.697], [3.714, 0.307, 21.877], [5.47, 8.329, 23.647], [8.458, 1.974, 16.237], [3.86, 8.241, 19.548], [5.464, 4.442, 22.18], [2.478, 3.733, 13.154], [10.362, 6.419, 19.54], [5.78, 5.135, 14.538], [6.289, 6.227, 16.125], [5.456, 0.633, 23.695], [8.922, 4.58, 19.991], [1.896, 0.347, 17.417], [7.209, 1.779, 23.279], [4.08, 9.082, 17.82], [8.961, 9.692, 22.17], [5.076, 7.727, 15.834], [8.968, 5.886, 23.701], [3.719, 3.028, 21.691], [8.876, 0.669, 14.704], [3.717, 5.555, 21.887], [1.093, 10.02, 15.784], [2.656, 6.693, 19.08], [0.842, 4.676, 19.117], [8.958, 9.807, 20.007], [8.952, 3.076, 23.655], [7.207, 3.026, 21.694], [1.963, 9.697, 22.164], [8.354, 2.034, 18.265], [0.211, 5.554, 21.886], [2.482, 5.091, 17.907], [8.129, 6.825, 15.569], [0.264, 10.127, 19.086], [8.476, 7.091, 19.747], [10.122, 10.133, 12.51], [5.77, 7.152, 19.445], [2.995, 1.67, 13.402], [4.583, 1.665, 17.623], [0.209, 8.278, 21.686], [7.217, 7.033, 23.278], [9.282, 8.045, 16.972], [7.219, 8.277, 21.689], [5.449, 9.634, 20.074], [8.401, 3.692, 15.075], [2.84, 1.312, 18.77], [5.052, 2.498, 11.06], [4.727, 10.396, 15.648], [4.334, 5.065, 16.91], [2.611, 8.766, 15.665], [3.162, 3.398, 18.684], [3.456, 3.121, 10.266], [9.942, 10.14, 17.211], [3.505, 4.972, 14.713], [5.146, 3.597, 18.161], [7.336, 4.327, 13.558], [10.162, 3.162, 16.921], [10.046, 4.936, 15.818], [8.661, 9.124, 13.789], [1.719, 5.104, 16.018], [1.591, 0.758, 14.343], [9.257, 1.592, 12.673], [7.504, 8.612, 17.6]]}, "structure_after_r2SCAN": {"cell_angstrom": [10.5, 10.5, 29.0], "elements": "O O O O O O Si Si Si O O O Si O Si Si Si Si O O O O O Si O O O Si O O Si O O O Si O O O Si O O Si O O O O O Si Si O Si O O O O O Si O O Si O Si O Si Si Si O O Si O O O O Hf Hf O Hf Hf O O Hf O O O Hf O O O O O O O Hf O Hf O O O O O Hf Hf O O O Hf Hf Hf O Hf O Hf O O O Hf O Hf O O O O O Hf O O O O O Hf O O Hf O Hf O O O Hf O O Hf Hf O O O Sc O O O O O Sc O Lu Sc Sc O Lu Lu O O Lu O", "tags": "11001100000011010001100001110101101101101100000100001011100001010101011112222112122221212122212121222122211211112112121221211112221211111111221211111111111111111111", "positions_angstrom": [[9.504, 7.884, 11.821], [3.462, 4.932, 10.496], [2.245, 6.961, 6.084], [9.739, 0.756, 5.297], [10.094, 1.663, 10.748], [7.115, 0.766, 10.372], [4.377, 3.445, 6.865], [8.325, 4.834, 6.645], [2.793, 5.748, 7.012], [3.972, 4.904, 6.233], [1.731, 2.239, 8.935], [9.006, 8.667, 5.625], [4.796, 1.168, 16.019], [4.161, 8.782, 12.826], [6.05, 4.673, 8.873], [5.098, 9.998, 12.338], [5.438, 9.182, 6.701], [8.047, 7.608, 6.422], [8.058, 1.578, 7.068], [2.317, 1.724, 11.333], [3.521, 7.547, 10.681], [2.16, 9.079, 7.834], [0.265, 2.458, 6.874], [9.608, 6.411, 8.656], [4.755, 3.789, 8.425], [6.998, 3.665, 9.756], [0.515, 5.87, 12.256], [0.184, 9.072, 11.537], [3.973, 8.956, 6.026], [8.372, 5.604, 12.658], [6.451, 1.424, 6.945], [7.596, 2.681, 12.14], [3.913, 2.286, 15.165], [10.213, 9.863, 7.504], [9.517, 6.236, 11.745], [1.06, 3.826, 10.876], [1.187, 9.284, 5.427], [5.575, 6.044, 9.549], [3.582, 8.915, 15.752], [9.506, 5.06, 7.758], [9.347, 5.951, 10.16], [1.088, 4.361, 12.427], [5.422, 9.258, 8.344], [1.712, 4.614, 7.484], [3.032, 2.526, 6.751], [6.487, 8.022, 6.295], [5.645, 2.652, 6.233], [3.945, 6.289, 9.814], [9.346, 2.083, 6.208], [3.34, 6.514, 8.324], [2.411, 8.58, 6.298], [6.914, 4.845, 7.492], [6.606, 9.709, 12.769], [8.411, 7.38, 8.031], [0.386, 9.424, 9.963], [10.49, 3.654, 13.383], [1.005, 2.235, 10.477], [0.404, 7.352, 8.427], [8.251, 6.157, 5.708], [1.647, 2.975, 7.506], [6.047, 0.08, 6.142], [3.017, 7.842, 12.214], [5.942, 1.275, 8.478], [6.783, 2.356, 10.774], [10.173, 9.781, 5.883], [5.891, 10.471, 9.48], [8.738, 3.546, 5.724], [4.903, 10.088, 10.677], [0.667, 8.96, 8.448], [6.361, 1.599, 16.095], [1.609, 8.646, 12.094], [4.42, 0.819, 12.944], [2.891, 6.553, 13.102], [1.276, 4.45, 21.689], [8.273, 4.443, 21.695], [-0.476, 0.308, 21.397], [-0.471, 7.033, 22.79], [6.514, 5.536, 19.104], [1.565, 9.664, 19.496], [6.527, 5.558, 21.41], [6.531, 8.688, 19.132], [6.527, 0.309, 21.404], [4.778, 5.889, 23.221], [-0.492, 3.03, 21.206], [3.025, 1.78, 22.79], [-0.372, 8.252, 18.242], [1.274, 0.64, 23.207], [0.525, 1.561, 19.213], [4.773, 3.078, 23.175], [9.48, 6.107, 17.111], [1.284, 8.333, 23.153], [3.043, 8.282, 21.202], [-0.48, 1.781, 22.789], [9.968, 8.459, 15.001], [3.034, 7.035, 22.79], [6.491, 5.069, 17.202], [8.28, 8.33, 23.167], [5.001, 4.29, 19.509], [1.28, 5.893, 23.213], [1.268, 3.08, 23.156], [4.779, 9.695, 21.686], [9.694, 3.005, 18.95], [8.276, 0.635, 23.215], [3.028, 0.309, 21.395], [4.784, 8.331, 23.165], [8.327, 1.674, 16.292], [3.184, 8.172, 19.107], [4.779, 4.444, 21.698], [2.536, 3.893, 13.101], [9.878, 6.477, 19.172], [5.628, 5.186, 14.402], [6.05, 6.573, 15.901], [4.77, 0.635, 23.213], [8.355, 4.546, 19.554], [1.136, 0.333, 17.063], [6.523, 1.781, 22.797], [3.326, 8.959, 17.343], [8.275, 9.694, 21.688], [4.277, 7.451, 15.433], [8.282, 5.888, 23.219], [3.033, 3.03, 21.209], [8.982, 0.598, 14.613], [3.031, 5.557, 21.405], [0.509, 10.2, 15.308], [1.87, 6.711, 18.735], [0.48, 4.672, 19.104], [8.244, 9.74, 19.566], [8.266, 3.078, 23.173], [6.521, 3.028, 21.212], [1.277, 9.699, 21.682], [8.391, 1.628, 18.339], [-0.475, 5.556, 21.404], [1.982, 4.995, 17.644], [7.655, 7.282, 14.948], [-0.433, 10.258, 18.705], [7.936, 7.046, 19.363], [9.938, 10.14, 12.452], [5.129, 7.086, 19.042], [2.868, 1.856, 13.454], [4.264, 1.356, 17.554], [-0.477, 8.28, 21.204], [6.531, 7.035, 22.797], [8.87, 8.017, 16.603], [6.533, 8.279, 21.207], [4.792, 9.596, 19.585], [8.176, 3.341, 14.846], [2.363, 1.078, 18.457], [5.198, 2.54, 11.066], [4.63, 10.154, 15.464], [3.839, 5.123, 16.862], [2.183, 9.152, 14.998], [2.61, 3.178, 18.17], [3.578, 3.06, 10.276], [9.158, 10.162, 16.846], [3.394, 5.342, 14.648], [4.559, 3.464, 17.769], [7.145, 4.239, 13.462], [9.859, 3.121, 16.861], [9.856, 4.637, 15.432], [8.356, 8.979, 13.535], [1.427, 5.085, 15.723], [1.151, 1.154, 14.025], [9.499, 1.77, 12.857], [6.847, 8.152, 17.17]]}, "run_times": ["melt and quench of 2 cells with the learned potential PET-MAD, 64 runs (164 atoms): 2,068 to 5,318 s each on 4 vCPUs (AMD EPYC, Intel Xeon).", "r²SCAN relaxation, 128 runs (164 atoms): 130 to 958 s each on 16 vCPUs (AMD EPYC, Intel Xeon).", "HSE06 single point, 4 runs (164 atoms): 495 to 709 s each on 16 vCPUs (AMD EPYC)."]}